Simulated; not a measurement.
{"formula": "BaCuSi2O6", "space_group": "I4/mmm", "property": "shifts of the vibrations at Γ with pressure", "method": {"name": "harmonic modes at Γ, from force constants by displacements in r²SCAN, in cells with 2% less and more volume, with the shape and atoms relaxed, in the same magnetic order", "program": "The DFT code, with our own scripts for the modes and their slopes", "known_error": "We haven't tested a magnet's slopes against measurement, but in 14 insulators without moments, half of 62 measured slopes, all under 10 cm⁻¹ per GPa, were met within 0.4."}, "notes": ["A Grüneisen parameter is −d ln ν/d ln V, and a slope is that times the frequency over the bulk modulus, both at zero pressure and 0 K.", "A line whose frequency is imaginary or zero is given no shift.", "In our tests, two codes' Grüneisen parameters differed by up to 0.15 for lines above 170 cm⁻¹, and mostly by up to 0.4 for those from 90 to 150, and none under 90 was compared. For a line near 90 cm⁻¹ that pressure softens fast, they were −5.9 and −4.4.", "Polar modes are taken at their transverse frequencies.", "A negative frequency is an imaginary one.", "Wavevectors q are in the reciprocal axes of the conventional cell.", "The remaining notes are on the crystal's structure and ground state.", "r²SCAN can choose the wrong magnetic order, or give one to a crystal that really has none."], "caution": "Some of these results are doubtful; see the notes after them.", "values": {"highest_mode_slope_cm-1_per_GPa": 4.9, "highest_mode_gruneisen_parameter": 0.33, "least_gruneisen_parameter_of_modes_from_50_cm-1": -0.9, "modes": [{"frequency_cm-1": -23, "symmetry": "A2g", "allowed_in": "neither Raman nor infrared", "gruneisen_parameter": null, "slope_cm-1_per_GPa": null, "kinetic_energy_and_motion": "O 76%, Si 24%; turns Si₄O₁₂ groups"}, {"frequency_cm-1": 73, "symmetry": "B1g", "allowed_in": "Raman", "gruneisen_parameter": 4.3, "slope_cm-1_per_GPa": 4.3, "kinetic_energy_and_motion": "Ba 84%, O 16%"}, {"frequency_cm-1": 77, "symmetry": "Eg", "allowed_in": "Raman", "gruneisen_parameter": 3.1, "slope_cm-1_per_GPa": 3.2, "kinetic_energy_and_motion": "Ba 98%"}, {"frequency_cm-1": 89, "symmetry": "Eu", "allowed_in": "infrared", "gruneisen_parameter": 4.1, "slope_cm-1_per_GPa": 5.0, "kinetic_energy_and_motion": "Ba 61%, O 18%"}, {"frequency_cm-1": 96, "symmetry": "A2u", "allowed_in": "infrared", "gruneisen_parameter": 4.0, "slope_cm-1_per_GPa": 5.2, "kinetic_energy_and_motion": "Ba 59%, O 19%, Cu 15%"}, {"frequency_cm-1": 98, "symmetry": "B1g", "allowed_in": "Raman", "gruneisen_parameter": -0.9, "slope_cm-1_per_GPa": -1.2, "kinetic_energy_and_motion": "O 78%, Ba 16%; bends Si₄O₁₂ groups"}, {"frequency_cm-1": 127, "symmetry": "Eg", "allowed_in": "Raman", "gruneisen_parameter": 2.5, "slope_cm-1_per_GPa": 4.3, "kinetic_energy_and_motion": "O 76%, Si 21%; turns Si₄O₁₂ groups"}, {"frequency_cm-1": 160, "symmetry": "B1u", "allowed_in": "neither Raman nor infrared", "gruneisen_parameter": 0.8, "slope_cm-1_per_GPa": 1.7, "kinetic_energy_and_motion": "O 75%, Si 25%; bends Si₄O₁₂ groups"}, {"frequency_cm-1": 167, "symmetry": "Eg", "allowed_in": "Raman", "gruneisen_parameter": 0.6, "slope_cm-1_per_GPa": 1.2, "kinetic_energy_and_motion": "Cu 59%, O 38%"}, {"frequency_cm-1": 174, "symmetry": "A1g", "allowed_in": "Raman", "gruneisen_parameter": -0.43, "slope_cm-1_per_GPa": -1.0, "kinetic_energy_and_motion": "Cu 99%"}, {"frequency_cm-1": 186, "symmetry": "A2u", "allowed_in": "infrared", "gruneisen_parameter": 0.05, "slope_cm-1_per_GPa": 0.1, "kinetic_energy_and_motion": "Cu 63%, O 28%"}, {"frequency_cm-1": 190, "symmetry": "B2u", "allowed_in": "neither Raman nor infrared", "gruneisen_parameter": 0.87, "slope_cm-1_per_GPa": 2.2, "kinetic_energy_and_motion": "O 100%; bends Si₄O₁₂ groups"}, {"frequency_cm-1": 214, "symmetry": "A1u", "allowed_in": "neither Raman nor infrared", "gruneisen_parameter": 0.89, "slope_cm-1_per_GPa": 2.5, "kinetic_energy_and_motion": "O 100%; bends Si₄O₁₂ groups"}, {"frequency_cm-1": 237, "symmetry": "Eu", "allowed_in": "infrared", "gruneisen_parameter": -0.01, "slope_cm-1_per_GPa": 0.0, "kinetic_energy_and_motion": "O 66%, Cu 26%; bends Si₄O₁₂ groups"}, {"frequency_cm-1": 275, "symmetry": "B2g", "allowed_in": "Raman", "gruneisen_parameter": 0.62, "slope_cm-1_per_GPa": 2.3, "kinetic_energy_and_motion": "Si 54%, O 46%; bends Si₄O₁₂ groups"}, {"frequency_cm-1": 275, "symmetry": "Eg", "allowed_in": "Raman", "gruneisen_parameter": 1.12, "slope_cm-1_per_GPa": 4.1, "kinetic_energy_and_motion": "O 76%, Si 17%; bends Si₄O₁₂ groups"}, {"frequency_cm-1": 308, "symmetry": "A2u", "allowed_in": "infrared", "gruneisen_parameter": 0.59, "slope_cm-1_per_GPa": 2.5, "kinetic_energy_and_motion": "O 91%; bends Si₄O₁₂ groups"}, {"frequency_cm-1": 314, "symmetry": "Eu", "allowed_in": "infrared", "gruneisen_parameter": 0.55, "slope_cm-1_per_GPa": 2.3, "kinetic_energy_and_motion": "O 72%, Cu 24%; bends Si₄O₁₂ groups"}, {"frequency_cm-1": 344, "symmetry": "Eg", "allowed_in": "Raman", "gruneisen_parameter": 0.58, "slope_cm-1_per_GPa": 2.7, "kinetic_energy_and_motion": "O 82%, Cu 17%; bends Si₄O₁₂ groups"}, {"frequency_cm-1": 372, "symmetry": "B1g", "allowed_in": "Raman", "gruneisen_parameter": 0.61, "slope_cm-1_per_GPa": 3.1, "kinetic_energy_and_motion": "O 92%; bends Si₄O₁₂ groups"}, {"frequency_cm-1": 404, "symmetry": "A2g", "allowed_in": "neither Raman nor infrared", "gruneisen_parameter": 0.13, "slope_cm-1_per_GPa": 0.7, "kinetic_energy_and_motion": "Si 56%, O 44%; bends Si₄O₁₂ groups"}, {"frequency_cm-1": 420, "symmetry": "Eu", "allowed_in": "infrared", "gruneisen_parameter": 0.04, "slope_cm-1_per_GPa": 0.2, "kinetic_energy_and_motion": "O 55%, Si 41%; bends Si₄O₁₂ groups"}, {"frequency_cm-1": 424, "symmetry": "B2u", "allowed_in": "neither Raman nor infrared", "gruneisen_parameter": 0.61, "slope_cm-1_per_GPa": 3.5, "kinetic_energy_and_motion": "O 100%; bends Si₄O₁₂ groups"}, {"frequency_cm-1": 426, "symmetry": "A1g", "allowed_in": "Raman", "gruneisen_parameter": 0.18, "slope_cm-1_per_GPa": 1.0, "kinetic_energy_and_motion": "O 96%; bends Si₄O₁₂ groups"}, {"frequency_cm-1": 439, "symmetry": "B2g", "allowed_in": "Raman", "gruneisen_parameter": 0.59, "slope_cm-1_per_GPa": 3.5, "kinetic_energy_and_motion": "O 86%; bends Si₄O₁₂ groups"}, {"frequency_cm-1": 459, "symmetry": "B1u", "allowed_in": "neither Raman nor infrared", "gruneisen_parameter": 0.47, "slope_cm-1_per_GPa": 2.9, "kinetic_energy_and_motion": "O 71%, Si 29%; bends Si₄O₁₂ groups"}, {"frequency_cm-1": 472, "symmetry": "Eu", "allowed_in": "infrared", "gruneisen_parameter": 0.78, "slope_cm-1_per_GPa": 5.0, "kinetic_energy_and_motion": "O 83%, Cu 16%; bends Si₄O₁₂ groups"}, {"frequency_cm-1": 503, "symmetry": "A1g", "allowed_in": "Raman", "gruneisen_parameter": 0.83, "slope_cm-1_per_GPa": 5.6, "kinetic_energy_and_motion": "O 83%, Si 17%; bends Si₄O₁₂ groups"}, {"frequency_cm-1": 553, "symmetry": "A2u", "allowed_in": "infrared", "gruneisen_parameter": 0.34, "slope_cm-1_per_GPa": 2.6, "kinetic_energy_and_motion": "O 76%, Si 24%; bends Si₄O₁₂ groups"}, {"frequency_cm-1": 559, "symmetry": "Eg", "allowed_in": "Raman", "gruneisen_parameter": 0.65, "slope_cm-1_per_GPa": 4.8, "kinetic_energy_and_motion": "O 71%, Si 16%; bends Si₄O₁₂ groups"}, {"frequency_cm-1": 570, "symmetry": "A1g", "allowed_in": "Raman", "gruneisen_parameter": 0.13, "slope_cm-1_per_GPa": 1.0, "kinetic_energy_and_motion": "O 53%, Si 46%"}, {"frequency_cm-1": 630, "symmetry": "Eu", "allowed_in": "infrared", "gruneisen_parameter": 0.27, "slope_cm-1_per_GPa": 2.3, "kinetic_energy_and_motion": "Si 71%, O 28%; stretches Si–O"}, {"frequency_cm-1": 753, "symmetry": "B1g", "allowed_in": "Raman", "gruneisen_parameter": 0.25, "slope_cm-1_per_GPa": 2.6, "kinetic_energy_and_motion": "Si 86%; stretches Si–O"}, {"frequency_cm-1": 871, "symmetry": "B2g", "allowed_in": "Raman", "gruneisen_parameter": 0.5, "slope_cm-1_per_GPa": 5.8, "kinetic_energy_and_motion": "O 79%, Si 21%; stretches Si–O symmetrically"}, {"frequency_cm-1": 916, "symmetry": "Eu", "allowed_in": "infrared", "gruneisen_parameter": 0.46, "slope_cm-1_per_GPa": 5.7, "kinetic_energy_and_motion": "O 67%, Si 33%; stretches Si–O symmetrically"}, {"frequency_cm-1": 965, "symmetry": "B1u", "allowed_in": "neither Raman nor infrared", "gruneisen_parameter": 0.56, "slope_cm-1_per_GPa": 7.2, "kinetic_energy_and_motion": "O 55%, Si 45%; stretches Si–O antisymmetrically"}, {"frequency_cm-1": 982, "symmetry": "Eg", "allowed_in": "Raman", "gruneisen_parameter": 0.57, "slope_cm-1_per_GPa": 7.5, "kinetic_energy_and_motion": "O 56%, Si 44%; stretches Si–O antisymmetrically"}, {"frequency_cm-1": 988, "symmetry": "A1g", "allowed_in": "Raman", "gruneisen_parameter": 0.4, "slope_cm-1_per_GPa": 5.3, "kinetic_energy_and_motion": "O 67%, Si 33%; stretches Si–O symmetrically"}, {"frequency_cm-1": 1027, "symmetry": "A2u", "allowed_in": "infrared", "gruneisen_parameter": 0.51, "slope_cm-1_per_GPa": 7.0, "kinetic_energy_and_motion": "O 58%, Si 42%; stretches Si–O antisymmetrically"}, {"frequency_cm-1": 1041, "symmetry": "A2g", "allowed_in": "neither Raman nor infrared", "gruneisen_parameter": 0.46, "slope_cm-1_per_GPa": 6.4, "kinetic_energy_and_motion": "O 80%, Si 20%; stretches Si–O antisymmetrically"}, {"frequency_cm-1": 1094, "symmetry": "Eu", "allowed_in": "infrared", "gruneisen_parameter": 0.36, "slope_cm-1_per_GPa": 5.3, "kinetic_energy_and_motion": "O 84%, Si 15%; stretches Si–O"}, {"frequency_cm-1": 1099, "symmetry": "B2g", "allowed_in": "Raman", "gruneisen_parameter": 0.33, "slope_cm-1_per_GPa": 4.9, "kinetic_energy_and_motion": "O 89%; stretches Si–O"}], "bulk_modulus_GPa": 74, "percent_change_of_axes_for_1_percent_of_volume": {"a": 0.16, "c": 0.69}}, "structure": {"cell": {"a": 7.117, "c": 10.972}, "sites": [["Ba", "4d", 0, 0.5, 0.25], ["Cu", "4e", 0, 0, 0.3762], ["Si", "8h", 0.2264, 0.2264, 0], ["O", "8i", 0.265, 0, 0], ["O", "16m", 0.1916, 0.1916, 0.3743]], "relaxed_in": "r²SCAN", "starting_structure": "a calculated one from the Materials Project"}, "ground_state": {"method": "r²SCAN", "program": "dft", "energy_above_hull_meV_per_atom": 7, "magnetic_order": "antiferromagnetic"}, "notes_on_the_results": {"notes": ["The lowest frequency is too near zero to tell whether the crystal would distort, since for such a vibration a real one under 30 cm⁻¹ can't be told from an imaginary one.", "Its harmonic spectrum, by frozen waves, has a mode of 94i cm⁻¹ at q = (1/2, 1/2, 0), so the crystal may distort at 0 K, and all of this is for the undistorted structure.", "The remaining notes are on the crystal's structure and ground state.", "The crystal lies 7 meV per atom above another structure of this formula, a measured one (COD 2102629) in space group I4_1/acd.", "Without a U, the gap in r²SCAN of a compound with moments on an open d shell can be several times too narrow."]}, "run_times": {"this_property": ["r²SCAN relaxation in a fixed cell, 5 runs (20 atoms, 144 k-points, spin-polarised): from 17 s (2 steps) to 30 s (4 steps) on 16 vCPUs (AMD EPYC), summing to 1.9 min.", "r²SCAN finite-difference Γ-point phonons with their ground state, 3 runs (20 atoms, 75 k-points, spin-polarised): 3.9 to 4.8 min each on 16 vCPUs (AMD EPYC), summing to 13 min.", "Together these used 3.9 vCPU-hours."]}}